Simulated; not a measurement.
{"series": "Ti in place of the oxide's cation at the interface, for amorphous SiO₂ between electrodes, by the electrode", "what_changes": "the electrode", "about": "These values are gathered from the members' own records, and the series may have further members that aren't given here. A pair of members is compared in the methods that have both. The methods disagree on it if two put it in opposite orders, each by more than any stated margin, and it's otherwise too close to tell if one is within that margin. Signs are counted likewise. A percentage is null where the mean size is within the margin. Agreement between methods doesn't show that they're right.", "quantities": [{"quantity": "the formation energy at the electrode's Fermi level, with atoms from their elements, in eV", "methods_and_checks": ["Plane-wave PAW DFT, with waves that fade out about a cutoff of 510 eV and end at 561, a shifted 2×2×1 k-mesh and 0.2 eV of Gaussian smearing, extrapolated to none. The meta-GGA r²SCAN relaxed all the atoms, and so did the screened hybrid HSE06 for a defect that was put over 3.5 Å into the oxide. The other values, with the meta-GGA LAK's and the GGA PBEsol's, are single points on r²SCAN's structures. Each functional's last run had a search for lower electronic states, and a free spin unless a note says otherwise. A hybrid gives the oxide the widest gap of these, and is the least suited to the metal. Against 10 measured barriers for electrons, in stacks with stoichiometric interfaces, HSE06 was 1.34 eV off on average (42% of their size), mostly too low. That failed our check, as it did no better between like cases than predicting no change. Against 8 measured barriers for electrons, in stacks with oxidised interfaces, HSE06 was 0.80 eV off on average (25% of their size), mostly too low. That failed our check, as it did no better between like cases than predicting no change. A defect's shift of the barrier had the measured sign in 9 of 9 cases in HSE06, as a median over sites, though 7 of those medians were under 0.1 eV. No formation energy or size of a shift was checked. The members also differ in their sites' own bonding. Each stack has its own density, of 6 to 11 × 10¹³ defects per cm², and no energy is corrected to a lone defect."], "members": [{"member": "Mo(110) with 1.8 more O per nm², 2.5 Å from the electrode's outer plane at interface 1, where Si175 had four O", "note": "In r²SCAN O193 has left its site, 1.7 Å from the electrode's outer plane at interface 1, for a place 2.6 Å away and 1.6 Å from the electrode's outer plane at interface 1. Si150 and O191 also moved by over 1.7 Å. So the values are of the defect together with that rearrangement. In r²SCAN the bonding also changed over 5 Å from the defect (Mo7–O154, Mo11–O122 and O88–Si167), which is particular to this model, and the bands' shifts include that dipole. Atoms there moved by up to 1.5 Å, so in another cell the energy could differ by half an eV or more. ", "HSE06": -1.99, "LAK": -1.67, "r²SCAN": -1.78, "PBEsol": -1.81}, {"member": "Ru(0001) with 1.1 more O per nm², 2.6 Å from the electrode's outer plane at interface 1, where Si127 had four O", "note": "The barrier's shift is this form's, and not the defect's in general. In r²SCAN another form is 0.10 eV higher, and at this cell's density shifts it by +0.09 eV instead of +0.24. With a free spin HSE06 makes a false magnet of this electrode (0.32 μB on its average atom), so its values here have no spin.", "HSE06": -1.19, "LAK": -1.06, "r²SCAN": -1.05, "PBEsol": -1.04}, {"member": "TiN(001) with 1.7 more O per nm², 2.1 Å from the electrode's outer plane at interface 1, where Si259 had three O and one N", "HSE06": -1.52, "LAK": -1.68, "r²SCAN": -1.57, "PBEsol": -1.45}], "agreement": {"margin": 0.05, "all methods": {"on_each_member's_sign": {"agree": 3, "disagree": 0}, "on_each_pair's_order": {"agree": 2, "disagree": 0, "too_close_to_tell": 1}}, "LAK against HSE06": {"on_each_member's_sign": {"agree": 3, "disagree": 0}, "on_each_pair's_order": {"agree": 2, "disagree": 0, "too_close_to_tell": 1}, "mean_difference": 0.0967, "mean_absolute_difference_as_percent_of_the_mean_size": 13.0, "mean_absolute_difference_in_changes_between_members_as_percent_of_their_mean_size": 60.0}, "r²SCAN against HSE06": {"on_each_member's_sign": {"agree": 3, "disagree": 0}, "on_each_pair's_order": {"agree": 3, "disagree": 0}, "mean_difference": 0.1, "mean_absolute_difference_as_percent_of_the_mean_size": 8.5, "mean_absolute_difference_in_changes_between_members_as_percent_of_their_mean_size": 32.5}, "PBEsol against HSE06": {"on_each_member's_sign": {"agree": 3, "disagree": 0}, "on_each_pair's_order": {"agree": 3, "disagree": 0}, "mean_difference": 0.133, "mean_absolute_difference_as_percent_of_the_mean_size": 8.5, "mean_absolute_difference_in_changes_between_members_as_percent_of_their_mean_size": 13.7}}}, {"quantity": "the shift of the electron barrier at the nearer interface, scaled in proportion to 10¹⁴ defects per cm², in eV", "methods_and_checks": ["Plane-wave PAW DFT, with waves that fade out about a cutoff of 510 eV and end at 561, a shifted 2×2×1 k-mesh and 0.2 eV of Gaussian smearing, extrapolated to none. The meta-GGA r²SCAN relaxed all the atoms, and so did the screened hybrid HSE06 for a defect that was put over 3.5 Å into the oxide. The other values, with the meta-GGA LAK's and the GGA PBEsol's, are single points on r²SCAN's structures. Each functional's last run had a search for lower electronic states, and a free spin unless a note says otherwise. A hybrid gives the oxide the widest gap of these, and is the least suited to the metal. Against 10 measured barriers for electrons, in stacks with stoichiometric interfaces, HSE06 was 1.34 eV off on average (42% of their size), mostly too low. That failed our check, as it did no better between like cases than predicting no change. Against 8 measured barriers for electrons, in stacks with oxidised interfaces, HSE06 was 0.80 eV off on average (25% of their size), mostly too low. That failed our check, as it did no better between like cases than predicting no change. A defect's shift of the barrier had the measured sign in 9 of 9 cases in HSE06, as a median over sites, though 7 of those medians were under 0.1 eV. No formation energy or size of a shift was checked. The members also differ in their sites' own bonding. Each stack has its own density, of 6 to 11 × 10¹³ defects per cm², and no energy is corrected to a lone defect."], "members": [{"member": "Mo(110) with 1.8 more O per nm², 2.5 Å from the electrode's outer plane at interface 1, where Si175 had four O", "note": "In r²SCAN O193 has left its site, 1.7 Å from the electrode's outer plane at interface 1, for a place 2.6 Å away and 1.6 Å from the electrode's outer plane at interface 1. Si150 and O191 also moved by over 1.7 Å. So the values are of the defect together with that rearrangement. In r²SCAN the bonding also changed over 5 Å from the defect (Mo7–O154, Mo11–O122 and O88–Si167), which is particular to this model, and the bands' shifts include that dipole. Atoms there moved by up to 1.5 Å, so in another cell the energy could differ by half an eV or more. "}, {"member": "Ru(0001) with 1.1 more O per nm², 2.6 Å from the electrode's outer plane at interface 1, where Si127 had four O", "note": "The barrier's shift is this form's, and not the defect's in general. In r²SCAN another form is 0.10 eV higher, and at this cell's density shifts it by +0.09 eV instead of +0.24. With a free spin HSE06 makes a false magnet of this electrode (0.32 μB on its average atom), so its values here have no spin.", "HSE06": 0.23, "LAK": 0.23, "r²SCAN": 0.23, "PBEsol": 0.22}, {"member": "TiN(001) with 1.7 more O per nm², 2.1 Å from the electrode's outer plane at interface 1, where Si259 had three O and one N", "HSE06": 0.28, "LAK": 0.29, "r²SCAN": 0.28, "PBEsol": 0.26}]}]}